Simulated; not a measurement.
{"formula": "Zn2FeCr3O8", "space_group": "R-3m", "property": "phonon spectrum", "method": {"name": "harmonic phonons by finite displacements in r²SCAN+U", "program": "The DFT code for the forces and phonopy 4.13 for the interpolation, with our own scripts for the force constants and sums", "known_error": "In our tests of r²SCAN on magnetic insulators, mostly with a U, the highest optical frequency at Γ, without any longitudinal shift, was typically 1% from the measured one and at worst 35% (17 crystals), and the entropy, which lacks the spins' part, up to 22% too low (4)."}, "notes": ["The force constants are from frozen waves at 6 distinct wavevectors, on a superlattice that is at least 11 Å across.", "Its magnetic state has less symmetry than its space group, as has any distortion that comes with it, which can split modes, and where it makes two kinds of one named point, the softer is listed.", "The LO–TO splitting is from Born charges and ε∞ found by perturbation theory with PBEsol+U, on the crystal as relaxed in PBEsol+U, with a U of 2.8 eV on Cr and 3.5 eV on Fe, so the longitudinal modes and the highest frequency are less sure than the rest.", "The sums over the modes are given whether or not the crystal survives to each temperature, and leave out anharmonicity, thermal expansion and the spins' part.", "An instability between the calculated wavevectors could be missed, as could a weak one to a uniform strain.", "The Debye temperature is that of a Debye spectrum with the same mean frequency, and can lie far from the usual one, which rests on the sound waves.", "The dispersion's lines are in the reciprocal axes of the conventional cell, and run from Γ up to the wave that doubles the primitive cell. A point with * is interpolated, which is least sure for the lowest branches, and can make a real mode imaginary. At ζ = 0 the longitudinal modes have their shift for that direction. The moments make some equivalent directions unlike. Each line is only one of those, and its indices don't say which.", "Wavevectors q are in the reciprocal axes of the conventional cell.", "The remaining notes are on the crystal's structure and ground state.", "In our tests on oxides, the gap in r²SCAN with a U missed measured ones by 0.5 eV on average, and was about as often too wide as too narrow.", "r²SCAN+U can choose the wrong magnetic order, or give one to a crystal that really has none."], "caution": "The crystal's structure or ground state is in some doubt; see the notes after the results.", "structure": {"cell": {"a": 5.903, "c": 14.512}, "sites": [["Zn", "6c", 0, 0, 0.3755], ["Fe", "3a", 0, 0, 0], ["Cr", "9d", 0.5, 0, 0.5], ["O", "6c", 0, 0, 0.239], ["O", "18h", 0.1529, 0.8471, 0.0883]], "relaxed_in": "r²SCAN+U (U = 2.5 eV on Fe and 1 eV on Cr)", "starting_structure": "a calculated one from the Materials Project"}, "values": {"has_imaginary_modes": false, "highest_frequency_cm-1": 698, "optical_frequencies_at_gamma_cm-1": [166, 172, 172, 178, 180, 182, 183, 184, 202, 279, 285, 327, 352, 362, 381, 382, 421, 424, 432, 437, 442, 444, 448, 468, 473, 473, 490, 490, 493, 495, 496, 582, 584, 587, 595, 599, 601, 650, 681], "frequencies_at_zone_boundary_cm-1": {"q = (1/2, 0, 1/2)": [101, 104, 132, 134, 157, 169, 173, 180, 195, 218, 254, 265, 267, 272, 291, 313, 328, 391, 398, 407, 412, 440, 445, 448, 452, 457, 465, 468, 470, 478, 533, 535, 541, 553, 565, 574, 574, 583, 624, 636, 658, 685], "q = (0, 0, 3/2)": [103, 103, 122, 124, 160, 184, 184, 188, 194, 246, 246, 252, 266, 270, 276, 340, 352, 404, 407, 412, 426, 427, 429, 444, 453, 455, 468, 469, 476, 476, 518, 518, 522, 544, 575, 577, 579, 581, 613, 624, 659, 698], "q = (0, 1/2, 1)": [118, 127, 137, 152, 166, 168, 176, 179, 218, 244, 261, 264, 267, 276, 279, 285, 335, 375, 394, 414, 433, 434, 440, 456, 457, 459, 460, 465, 469, 481, 539, 548, 554, 561, 562, 567, 570, 583, 630, 636, 642, 650]}, "dispersion_cm-1": {"(ζ, 0, 0)": {"ζ = 0": [0, 0, 0, 166, 172, 175, 178, 181, 182, 183, 191, 202, 279, 287, 327, 353, 363, 381, 382, 421, 425, 435, 439, 442, 444, 448, 468, 473, 489, 490, 493, 495, 496, 552, 584, 587, 595, 599, 600, 650, 664, 681], "ζ = 3/4*": [95, 111, 135, 156, 161, 165, 179, 200, 202, 207, 224, 234, 267, 293, 311, 321, 336, 394, 403, 407, 419, 436, 440, 447, 454, 456, 466, 469, 470, 474, 521, 534, 536, 551, 565, 569, 583, 586, 617, 638, 654, 680], "ζ = 3/2": [118, 127, 137, 152, 166, 168, 176, 179, 218, 244, 261, 264, 267, 276, 279, 285, 335, 375, 394, 414, 433, 434, 440, 456, 457, 459, 460, 465, 469, 481, 539, 548, 554, 561, 562, 567, 570, 583, 630, 636, 642, 650]}, "(ζ, ζ, 0)": {"ζ = 0": [0, 0, 0, 166, 172, 175, 178, 180, 182, 183, 192, 202, 279, 287, 327, 352, 364, 381, 382, 421, 424, 437, 438, 442, 444, 448, 468, 473, 489, 489, 493, 494, 496, 552, 585, 587, 595, 599, 601, 650, 664, 681], "ζ = 1/3*": [116, 133, 138, 141, 158, 171, 177, 197, 207, 217, 244, 245, 275, 285, 292, 310, 335, 356, 396, 412, 419, 441, 443, 448, 457, 460, 463, 466, 472, 482, 540, 550, 553, 554, 565, 566, 571, 583, 631, 635, 646, 665], "ζ = 1/2": [118, 130, 136, 151, 167, 170, 177, 180, 220, 245, 263, 265, 268, 278, 282, 290, 324, 354, 396, 416, 433, 436, 439, 456, 458, 459, 460, 463, 472, 482, 541, 548, 554, 562, 562, 567, 569, 587, 631, 637, 641, 649]}, "(0, 0, ζ)": {"ζ = 0": [0, 0, 0, 167, 172, 172, 178, 180, 182, 183, 184, 202, 279, 285, 346, 362, 362, 381, 382, 424, 432, 435, 437, 442, 447, 448, 473, 473, 489, 490, 492, 495, 496, 532, 582, 585, 587, 599, 601, 646, 670, 681], "ζ = 3/4*": [60, 64, 128, 148, 150, 169, 182, 186, 193, 198, 211, 212, 280, 285, 331, 347, 356, 394, 396, 421, 425, 431, 433, 444, 451, 453, 470, 471, 476, 477, 503, 511, 511, 538, 575, 577, 595, 596, 601, 636, 664, 690], "ζ = 3/2": [103, 103, 122, 124, 160, 184, 184, 188, 194, 246, 246, 252, 266, 270, 276, 340, 352, 404, 407, 412, 426, 427, 429, 444, 453, 455, 468, 469, 476, 476, 518, 518, 522, 544, 575, 577, 579, 581, 613, 624, 659, 698]}}, "density_of_states": {"bin_width_cm-1": 40, "percent_of_modes": [0, 1, 3, 7, 11, 5, 5, 5, 4, 4, 8, 17, 3, 8, 10, 4, 4, 1]}, "mean_frequency_cm-1": 389, "mean_frequency_by_element_cm-1": {"Zn": 189, "Fe": 252, "Cr": 321, "O": 482}, "debye_temperature_of_the_mean_frequency_K": 747, "widest_gap_cm-1": 0, "zero_point_energy_meV_per_atom": 72.4, "vibrational_free_energy_meV_per_atom": {"50 K": 72, "100 K": 72, "200 K": 65, "298 K": 52, "600 K": -23, "1000 K": -177}, "vibrational_entropy_J_per_K_mol_atoms": {"50 K": 0.6, "100 K": 2.9, "200 K": 9.5, "298 K": 16.0, "600 K": 30.7, "1000 K": 42.8}, "isochoric_heat_capacity_J_per_K_mol_atoms": {"50 K": 1.6, "100 K": 5.8, "200 K": 13.8, "298 K": 18.4, "600 K": 23.0, "1000 K": 24.2}, "isochoric_specific_heat_at_298_K_J_per_g_K": 0.546, "mean_on_site_force_constant_N_per_m": {"Zn": 166, "Fe": 255, "Cr": 372, "O": 234}, "rms_displacement_along_one_axis_at_298_K_Å": {"Zn": 0.071, "Fe": 0.065, "Cr": 0.057, "O": 0.067}, "rms_displacement_along_one_axis_at_0_K_Å": {"Zn": 0.04, "Fe": 0.039, "Cr": 0.036, "O": 0.05}, "rms_displacement_by_axis_at_298_K_Å": {"Zn": {"c": 0.071, "perpendicular to c": 0.07}, "Fe": {"c": 0.058, "perpendicular to c": 0.069}, "Cr": {"c": 0.058, "perpendicular to c": 0.056}, "O": {"c": 0.067, "perpendicular to c": 0.067}}}, "ground_state": {"method": "r²SCAN+U", "program": "dft", "energy_above_hull_meV_per_atom": 1, "magnetic_order": "antiferromagnetic"}, "notes_on_the_results": {"notes": ["The optical frequencies at Γ are without the shift of the longitudinal modes, which takes none above the highest.", "The zone's boundary is listed only where a wave doubles the cell. The softest mode there has 28% of its kinetic energy on Fe, 28% on Zn, 22% on O and 22% on Cr, and moves the atoms mostly perpendicular to c. Fe moves furthest.", "The spectrum has no gap wider than 6 cm⁻¹.", "The forces are those of its calculated antiferromagnetic order at 0 K.", "The remaining notes are on the crystal's structure and ground state.", "In its magnetic order, a distortion strains the crystal by up to 0.2% and shifts atoms by up to 0.01 Å, which is averaged out in the structure that is given."]}, "run_times": {"this_property": ["r²SCAN+U single point, 193 runs (spin-polarised): from 22 s (28 atoms, 96 k-points) to 81 s (56 atoms, 48 k-points) on 16 vCPUs (AMD EPYC), summing to 2.9 h.", "PBEsol+U single point (28 atoms, 36 k-points, spin-polarised): 33 s on 4 vCPUs (AMD EPYC).", "PBEsol+U single point (28 atoms, 150 k-points, spin-polarised): 28 s on 16 vCPUs (AMD EPYC).", "PBEsol+U relaxation (28 atoms, 36 k-points, spin-polarised, 6 steps): 25 s on 16 vCPUs (AMD EPYC).", "PBEsol+U single point with band energies, 2 runs (28 atoms, 150 k-points, spin-polarised): 34 s (bands at 20 k-points) and 55 s (bands at 96 k-points) on 16 vCPUs (AMD EPYC).", "PBEsol+U DFPT permittivity and Born charges with their ground state (28 atoms, 60 k-points, further k-points of its own for the field's response, spin-polarised): 61 s on 16 vCPUs (AMD EPYC).", "phonopy, phonon spectrum and thermal properties from given force constants (14 atoms): 8 s on 4 vCPUs (AMD EPYC).", "phonopy, phonon density of states from given force constants (14 atoms): 5 s on 4 vCPUs (AMD EPYC).", "phonopy, phonon dispersion from given force constants (14 atoms): 2 s on 4 vCPUs (AMD EPYC).", "Together these used 47 vCPU-hours."]}}